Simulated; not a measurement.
{"series": "Capture at the levels of Rh_Si in β-Si₃N₄", "what_changes": "the charge", "about": "These values are gathered from the members' own records, and the series may have further members that aren't given here. A pair of members is compared in the methods that have both. The methods disagree on it if two put it in opposite orders, each by more than any stated margin, and it's otherwise too close to tell if one is within that margin. Signs are counted likewise. A percentage is null where the mean size is within the margin. Agreement between methods doesn't show that they're right.", "quantities": [{"quantity": "the level above the valence band, in eV", "methods_and_checks": ["DFT, in supercells of 120 to 224 sites, with the screened hybrid HSE06, r²SCAN with 1/ε∞ of exact exchange (DD-r²SCAN), the middle-range hybrid HISS and plain r²SCAN. Each has its own band edges and its own curves, along the line between the two charges' minima. A small v is a vacancy. HSE06's levels passed their lab check, missing 55 measured ones, mostly in Si, Ge and GaN, by 0.13 eV on average (10% of the gap), while HISS's and r²SCAN's failed it. HSE06's differences within a host missed by 0.14 eV, nearly their own mean size, its only three in oxides were about 0.4 eV too shallow, and no gate oxide or silicon nitride was checked."], "members": [{"member": "(+1/0)", "HSE06": 1.1, "DD-r²SCAN": 1.51, "HISS": 1.34, "r²SCAN": 0.72}, {"member": "(0/-1)", "HSE06": 2.13, "DD-r²SCAN": 2.5, "HISS": 2.35, "r²SCAN": 1.72}, {"member": "(-1/-2)", "HSE06": 3.32, "DD-r²SCAN": 3.61, "HISS": 3.54, "r²SCAN": 2.83}, {"member": "(-3/-4)", "note": "-3 is never the stable charge. Its own record has further notes.", "HSE06": 4.68, "DD-r²SCAN": 5.18, "HISS": 5.31, "r²SCAN": 3.91}, {"member": "(-4/-5)", "note": "Its own record has further notes.", "HSE06": 5.6, "DD-r²SCAN": 6.28, "HISS": 6.37, "r²SCAN": 4.89}], "agreement": {"margin": 0.03, "all methods": {"on_each_member's_sign": {"disagree": 0}, "on_each_pair's_order": {"agree": 10, "disagree": 0}}, "DD-r²SCAN against HSE06": {"on_each_member's_sign": {"disagree": 0}, "on_each_pair's_order": {"agree": 10, "disagree": 0}, "mean_difference": 0.45, "mean_absolute_difference_as_percent_of_the_mean_size": 13.4, "mean_absolute_difference_in_changes_between_members_as_percent_of_their_mean_size": 7.9}, "HISS against HSE06": {"on_each_member's_sign": {"disagree": 0}, "on_each_pair's_order": {"agree": 10, "disagree": 0}, "mean_difference": 0.416, "mean_absolute_difference_as_percent_of_the_mean_size": 12.4, "mean_absolute_difference_in_changes_between_members_as_percent_of_their_mean_size": 13.1}, "r²SCAN against HSE06": {"on_each_member's_sign": {"disagree": 0}, "on_each_pair's_order": {"agree": 10, "disagree": 0}, "mean_difference": -0.552, "mean_absolute_difference_as_percent_of_the_mean_size": 16.4, "mean_absolute_difference_in_changes_between_members_as_percent_of_their_mean_size": 9.4}}}, {"quantity": "the mean of the two charges' relaxation energies, in eV", "methods_and_checks": ["DFT, in supercells of 120 to 224 sites, with the screened hybrid HSE06, r²SCAN with 1/ε∞ of exact exchange (DD-r²SCAN), the middle-range hybrid HISS and plain r²SCAN. Each has its own band edges and its own curves, along the line between the two charges' minima. A small v is a vacancy. These missed their lab check: 20 in HSE06, mostly in GaN, were too large by 0.17 eV on average (53% of their mean), as an offset and not a factor, though changes within a host were good to 28%."], "members": [{"member": "(+1/0)", "HSE06": 0.7, "DD-r²SCAN": 0.74, "HISS": 0.77, "r²SCAN": 0.61}, {"member": "(0/-1)", "HSE06": 0.72, "DD-r²SCAN": 0.75, "HISS": 0.78, "r²SCAN": 0.66}, {"member": "(-1/-2)", "HSE06": 0.83, "DD-r²SCAN": 0.86, "r²SCAN": 0.77}, {"member": "(-3/-4)", "note": "-3 is never the stable charge. Its own record has further notes.", "HSE06": 1.02, "DD-r²SCAN": 1.07, "HISS": 1.04}, {"member": "(-4/-5)", "note": "Its own record has further notes.", "HSE06": 0.92, "DD-r²SCAN": 0.99, "HISS": 1.1, "r²SCAN": 0.8}]}, {"quantity": "the classical barrier to capturing an electron, in eV, where the level is in the gap and the curves give one under 2.5", "methods_and_checks": ["DFT, in supercells of 120 to 224 sites, with the screened hybrid HSE06, r²SCAN with 1/ε∞ of exact exchange (DD-r²SCAN), the middle-range hybrid HISS and plain r²SCAN. Each has its own band edges and its own curves, along the line between the two charges' minima. A small v is a vacancy. These missed their lab check: half of 16 in HSE06 were 0.12 to 2.3 eV where the measured activation energy is under 0.09, so a high one doesn't show that the real capture is slow."], "members": [{"member": "(+1/0)", "note": "HSE06's is over 2.5."}, {"member": "(0/-1)", "note": "HSE06's is over 2.5."}, {"member": "(-1/-2)"}, {"member": "(-3/-4)", "note": "-3 is never the stable charge. Its own record has further notes.", "HSE06": 0.01, "HISS": 0.04, "r²SCAN": 0.01}, {"member": "(-4/-5)", "note": "Its own record has further notes.", "DD-r²SCAN": 0.03}]}, {"quantity": "the classical barrier to capturing a hole, in eV, where the level is in the gap and the curves give one under 2.5", "methods_and_checks": ["DFT, in supercells of 120 to 224 sites, with the screened hybrid HSE06, r²SCAN with 1/ε∞ of exact exchange (DD-r²SCAN), the middle-range hybrid HISS and plain r²SCAN. Each has its own band edges and its own curves, along the line between the two charges' minima. A small v is a vacancy. These missed their lab check: half of 16 in HSE06 were 0.12 to 2.3 eV where the measured activation energy is under 0.09, so a high one doesn't show that the real capture is slow."], "members": [{"member": "(+1/0)", "HSE06": 0.08, "r²SCAN": 0.01}, {"member": "(0/-1)", "note": "HSE06's, DD-r²SCAN's, HISS's and r²SCAN's rest on an extended curve."}, {"member": "(-1/-2)", "note": "HSE06's is over 2.5. r²SCAN's rests on an extended curve."}, {"member": "(-3/-4)", "note": "-3 is never the stable charge. Its own record has further notes. HSE06's is over 2.5."}, {"member": "(-4/-5)", "note": "Its own record has further notes. HSE06's is over 2.5."}]}]}